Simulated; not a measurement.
{"formula": "Sr2YTaO6", "space_group": "P2_1/c", "property": "point defect", "of": {"defect": "Ta vacancy"}, "method": {"name": "DD-RSH-CAM supercell at one k-point, with the atoms held where r²SCAN left them after a search in PBEsol, and corrected for its size", "program": "VASP 6.6.1, with our DFT code for the band gap and the permittivities, and pydefect 0.10.1 for the correction", "known_error": "This sort of defect wasn't checked systematically, but donors' levels deeper than 0.1 eV were 0.4 eV from measured ones on average, and anion vacancies' 0.2 eV."}, "notes": ["Charges from +3 to −5 were calculated, in a supercell of 80 atoms whose images lie 11.6 Å apart. There, at one mean-value k-point, away from Γ, VASP relaxed 82 defect structures with PBEsol, and then, with r²SCAN, the best at each charge that the defect held. A relaxation stops, often at its first step in the second functional, once it is predicted to gain under 4 meV more in the first or 8 meV in the second, and that gain is counted. One that runs out of steps may have up to 50 meV left. The size correction (after Kumagai and Oba) uses a static permittivity of 24 to 29 by axis.", "The remaining notes are on the crystal's structure and ground state.", "In a wide-gap oxide of Ti, V, Nb, Ta, Mo or W, the gap in r²SCAN is typically 0 to 15% below the measured edge of absorption, by our tests."], "caution": "Some of these results are doubtful; see the notes after them.", "values": {"stable_charges": null, "transition_levels": null}, "structure": {"cell": {"a": 5.808, "b": 5.883, "c": 10.069, "beta": 125.03}, "sites": [["Sr", "4e", 0.258, 0.0362, 0.7497], ["Y", "2a", 0, 0, 0], ["Ta", "2d", 0.5, 0, 0.5], ["O", "4e", 0.1848, 0.0237, 0.2655], ["O", "4e", 0.2678, 0.6973, 0.041], ["O", "4e", 0.3502, 0.226, 0.0447]], "relaxed_in": "r²SCAN", "starting_structure": "a measured one from the Crystallography Open Database"}, "ground_state": {"method": "r²SCAN", "program": "our DFT code", "energy_above_hull_meV_per_atom": 0, "magnetic_order": "none"}, "notes_on_the_results": {"notes": ["VASP then ran DD-RSH-CAM on nine of the defect's structures and on the perfect cell, with the atoms held. Those are the states that were stable in r²SCAN or might become so, and the hybrid hasn't tested any other charge. The valence-band top is the perfect cell's highest level, moved by r²SCAN's step from its k-point to the true top, and the gap of 6.9 eV is DD-RSH-CAM's by our DFT code. These values leave out spin–orbit coupling, which narrows the ground state's gap by 0.05 eV. DD-RSH-CAM's share of exact exchange falls from 100% at short range to 25% at long range, which is the inverse of the crystal's electronic permittivity, and is half way between at 0.3 Å. Where a band edge is made of d levels whose shell isn't full, DD-RSH-CAM's gap can be far too wide: by 1 to 3 eV in the monoxides from MnO to NiO (Liu et al., 2020, J. Phys.: Condens. Matter 32, 015502). In our tests it is 0.7 eV too wide in TiO₂, whose shell is empty, and in LiCoO₂, whose cobalt has no moment, it is 6.5 eV where HSE06 gives 4.2.", "Its levels in DD-RSH-CAM aren't settled, since not every run finished soundly.", "Counting from the valence-band top, the study from r²SCAN's energies, in HSE06's gap of 5.5 eV, has (+2/−1) at 1.76 eV; (−1/−4) at 2.31 eV; (−4/−5) at 2.53 eV. That puts (+2/−1) 3.71 eV, (−1/−4) 3.17 eV and (−4/−5) 2.95 eV below HSE06's conduction-band bottom. That study's energy at a charge of −4 isn't plain r²SCAN's, whose self-interaction tends to spread a carrier. The trapped hole's energy is taken from its orbital, as calculated in the same structure without that carrier. Not all of that study's levels are settled.", "These further numbers aren't settled. By DD-RSH-CAM's own states, at +2, 0, −1, −2, −3, −4 and −5, (+2/−1) lies 2.74 eV above the valence-band top, (−1/−3) lies 3.30 eV above the valence-band top, the metastable (−4/−5) lies 3.31 eV above the valence-band top and (−3/−5) lies 3.42 eV above the valence-band top."]}, "run_times": {"this_property": ["Our DFT code, r²SCAN DFPT permittivity and Born charges with their ground state (20 atoms, 36 k-points, further k-points of its own for the field's response): 14 s on 16 vCPUs (Intel Xeon).", "Our DFT code, RPA@r²SCAN dielectric matrix at one q-point with its ground state (20 atoms, 2 k-points, 1,175 empty bands, 150 eV screening cutoff): 26 s on 16 vCPUs (AMD EPYC).", "Our DFT code, DD-RSH-CAM single point (20 atoms, 24 k-points): 73 s on 16 vCPUs (AMD EPYC).", "Our DFT code, DD-RSH-CAM's screened stand-in single point with band energies (20 atoms, 24 k-points, bands at 4 k-points): 2.2 min on 16 vCPUs (AMD EPYC).", "Our DFT code, r²SCAN single point (20 atoms, 36 k-points): 21 s on 4 vCPUs (Intel Xeon).", "Our DFT code, HSE06 single point with band energies (20 atoms, 24 k-points, bands at 4 k-points): 85 s on 16 vCPUs (AMD EPYC).", "Our DFT code, r²SCAN single point with band energies (20 atoms, 64 k-points, bands at 4 k-points): 37 s on 4 vCPUs (Intel Xeon).", "Our DFT code, r²SCAN DFPT Γ-point phonons, permittivity and Born charges with their ground state (20 atoms, 36 k-points, further k-points of its own for the field's response): 33 s on 16 vCPUs (AMD EPYC).", "pydefect, finite-size charge corrections, 105 runs: 1 to 3 s each on 4 vCPUs, summing to 4.1 min.", "Its runs, timed or not, include those on the perfect crystal, and the semilocal search for the defect's structures."]}}